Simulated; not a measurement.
{"formula": "MgTe", "space_group": "F-43m", "property": "self-trapping of a carrier as a small polaron", "of": {"carrier": "hole"}, "method": {"name": "r²SCAN+rVV10 supercell at one k-point, searched from several distortions in PBEsol, with the carrier's self-interaction avoided by taking its energy from an orbital of the distorted, neutral cell and its forces from a run with a twentieth of it, and corrected for the cell's size", "program": "VASP 6.6.1, with our DFT code for the permittivities, and pydefect 0.10.1 for the correction", "known_error": "In 34 cases in oxides and halides, of which only three were free holes, it agreed with measurement on whether a carrier traps itself."}, "notes": ["A starting distortion around a single atom was calculated for Te, and for no other element.", "The values leave out spin–orbit coupling.", "The remaining notes are on the crystal's structure and ground state.", "The gap in r²SCAN+rVV10 is typically 20 to 30% too narrow, by our tests.", "With spin–orbit coupling a gap in r²SCAN+rVV10 is usually too narrow, so it needn't be nearer the real one than the gap without."], "caution": "Some of these results are doubtful; see the notes after them.", "structure": {"cell": {"a": 6.441}, "sites": [["Mg", "4a", 0, 0, 0], ["Te", "4c", 0.25, 0.25, 0.25]], "relaxed_in": "r²SCAN+rVV10", "starting_structure": "a calculated one from the Open Quantum Materials Database"}, "values": {"trapping_energy_eV": 0.0}, "ground_state": {"method": "r²SCAN+rVV10", "program": "our DFT code", "energy_above_hull_meV_per_atom": 0, "magnetic_order": "none"}, "notes_on_the_results": {"notes": ["The supercell has 54 atoms, and its images lie 13.7 Å apart. In that cell, at one mean-value k-point, away from Γ, VASP relaxed two starting distortions with PBEsol, and then with r²SCAN+rVV10 the two lowest that stayed localised. In r²SCAN+rVV10, at that k-point, the undistorted cell's highest filled orbital is 95% on Te and 5% on Mg, counting only what lies within spheres about the atoms.", "No self-trapped hole was found. Held on a single Te (one with 4 Mg neighbours), it costs 0.02 eV more than a free hole at the valence-band top, and is on the verge of spreading out. So the trapping energy is given as 0, though that cost is within this method's error. A large polaron, wider than the cell, isn't ruled out."]}, "run_times": {"this_property": ["Our DFT code, r²SCAN single point, 2 runs (2 atoms): 3 s (5×5×5 k-mesh) and 4 s (8×8×8 k-mesh) on 4 vCPUs (Intel Xeon).", "Our DFT code, r²SCAN single point with band energies, 2 runs (2 atoms, 5×5×5 k-mesh): 3 s (bands at 11 k-points) and 4 s (bands at 47 k-points) on 4 vCPUs.", "Our DFT code, r²SCAN DFPT Γ-point phonons, permittivity and Born charges with their ground state (2 atoms, 5×5×5 k-mesh, further k-points of its own for the field's response): 11 s on 4 vCPUs (AMD EPYC).", "pydefect, finite-size charge corrections, 4 runs: 2 to 3 s each on 4 vCPUs (Intel Xeon), summing to 10 s."]}}